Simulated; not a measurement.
{"formula": "CuFeS2", "space_group": "I-42d", "property": "the optical frequencies, with the atoms that move in each", "method": {"name": "lattice dynamics at Γ, starting from the crystal as relaxed in r²SCAN+rVV10", "program": "our DFT code", "run_in": "r²SCAN+rVV10", "as_run": ["Our DFT code calculated the vibrations at Γ from displacements in r²SCAN+rVV10, for the relaxed crystal, in its magnetic order."], "in_general": "The harmonic frequencies at the zone centre of the primitive cell are calculated in the ground state's own method and magnetic order, for a metal or an insulator. They leave out the longitudinal shift, anharmonicity and the rest of the zone, so they can't show that a crystal is stable. Against 15 or more crystals' measurements, r²SCAN's and HSE06's highest frequency was typically 2 or 3% off, more if soft. Our DFT code gives the force constants, or VASP the forces on displaced atoms, from which our own scripts take them. The scripts impose the crystal's symmetry and the acoustic sum rule, and find the modes."}, "notes": ["Our DFT code calculated the vibrations at Γ from displacements in r²SCAN+rVV10, for the relaxed crystal, in its magnetic order."], "structure": {"cell": {"a": 5.242, "c": 10.348}, "sites": [["Cu", "4a", 0, 0, 0], ["Fe", "4b", 0, 0, 0.5], ["S", "8d", 0.2543, 0.25, 0.125]], "relaxed_in": "r²SCAN+rVV10", "starting_structure": "a measured one from the Crystallography Open Database"}, "values": {"lowest_optical_vibration_at_Γ_in_cm⁻¹": 81, "highest_vibration_at_Γ_without_the_longitudinal_shift_in_cm⁻¹": 368}, "notes_on_the_results": {"notes": ["Optical vibrations at Γ in cm⁻¹, each with the element that has the largest share of its kinetic energy: 81 (×2, 72% Cu), 96 (44% Cu), 98 (61% Cu), 108 (×2, 53% Fe), 186 (×2, 50% Cu), 198 (51% Fe), 274 (74% S), 277 (×2, 76% S), 297 (100% S), 306 (100% S), 330 (×2, 62% S), 341 (100% S), 350 (72% S), 357 (×2, 68% S), 368 (72% S). In a polar crystal these are the transverse frequencies.", "Each element's frequency in cm⁻¹, if one of its atoms moved in every primitive cell, all in step, with the other atoms held, as a root mean square over sites and directions: Cu 146, Fe 224 and S 288. The root mean square of all the frequencies at Γ, with the three acoustic ones as zero, is 243 cm⁻¹."]}, "run_times": {"this_calculation": ["Our DFT code, r²SCAN+rVV10 finite-difference Γ-point phonons with their ground state (8 atoms, 245 k-points, spin-polarised): 6.4 min on 16 vCPUs (AMD EPYC)."]}}